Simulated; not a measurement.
{"formula": "TiCuAgZn", "space_group": "F-43m", "property": "plasma frequency and Fermi velocity", "method": {"name": "r²SCAN", "program": "The DFT code and BoltzTraP2 26.3.1", "known_error": "In our tests on 28 metals, its plasma frequencies missed the measured ones by 13% in the median and were mostly too high, most of all in the magnets Fe and FeSn, at 1.7 and 2.6 times the measured."}, "notes": ["BoltzTraP2 interpolated the bands from 120 irreducible k-points. The sums over the Fermi surface are at 300 K, without spin–orbit coupling. The plasma frequency is Drude's, unscreened. All electrons are taken to have one mean free path λ, which isn't calculated. Correlations that make electrons heavier are left out."], "values": {"plasma_frequency_eV": 4.08, "rms_fermi_velocity_1e5_m_per_s": 4.63, "resistivity_times_mean_free_path_1e-16_ohm_m2": 14.1}, "structure": {"cell": {"a": 6.164}, "sites": [["Ti", "4a", 0, 0, 0], ["Cu", "4c", 0.25, 0.25, 0.25], ["Ag", "4d", 0.75, 0.75, 0.75], ["Zn", "4b", 0.5, 0.5, 0.5]], "relaxed_in": "r²SCAN", "starting_structure": "a calculated one from the Open Quantum Materials Database"}, "ground_state": {"method": "r²SCAN", "program": "dft", "energy_above_hull_meV_per_atom": 122, "magnetic_order": "none"}, "notes_on_the_results": {"notes": ["On their own k-mesh, these sums have 0.43 states per eV and atom at the Fermi level."]}, "run_times": {"this_property": ["r²SCAN single point with band energies, 3 runs (4 atoms, 9×9×9 k-mesh): from 10 s (bands at 56 k-points) to 25 s (bands at 320 k-points) on 4 vCPUs (Intel Xeon), summing to 53 s.", "BoltzTraP2, band interpolation and Boltzmann transport, 2 runs (4 atoms, 4 bands): 6 s (56 irreducible k-points) and 6 s (120 irreducible k-points) on 4 vCPUs (Intel Xeon).", "Together these used 4.3 vCPU-minutes."]}}